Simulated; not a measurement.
{"formula": "MnP4O12", "space_group": "C2/c", "property": "relaxed structure and formation energy", "method": {"name": "r²SCAN+U (U = 1.7 eV on Mn)", "program": "dft", "known_error": "On oxides and halides with a U in our tests, it missed measured formation enthalpies by 0.03 eV per atom and volumes by 1% on average. Its competing phases and elements may have used any of our builds. Put on one zero, their energies agreed within 0.13 meV per atom in nine of ten, but about one magnetic run in fifty ended in another state."}, "notes": ["The hull is built from a list of measured and predicted phases of these elements, in the same method. Most of those were relaxed by a learned potential and then loosely by DFT, which in a few left the potential's cell as it was.", "The energies of the metals with a U, and of O₂, F₂ and Cl₂, each have a shift that is fitted to measured formation enthalpies.", "A label such as P1 counts that element's sites, in the structure's order.", "The formation energy is relative to Mn's fitted energy, black P (measured enthalpies usually start from red P or else from white P, which lies higher) and O₂'s fitted energy.", "In our tests on oxides, the gap in r²SCAN with a U missed measured ones by 0.5 eV on average, and was about as often too wide as too narrow.", "r²SCAN+U can choose the wrong magnetic order, or give one to a crystal that really has none."], "caution": "Some of these results are doubtful; see the notes after them.", "structure": {"cell": {"a": 9.306, "b": 13.286, "c": 7.381, "beta": 112.54}, "sites": [["Mn", "4e", 0, 0.1332, 0.25], ["P", "8f", 0.0515, 0.3357, 0.0932], ["P", "8f", 0.1358, 0.0807, 0.6967], ["O", "4e", 0, 0.3931, 0.25], ["O", "4e", 0, 0.8715, 0.25], ["O", "8f", -0.0611, 0.3455, 0.8945], ["O", "8f", 0.1171, 0.0319, 0.1831], ["O", "8f", 0.1116, 0.2311, 0.1844], ["O", "8f", 0.1439, 0.1302, 0.5172], ["O", "8f", 0.2135, 0.3922, 0.1232]], "relaxed_in": "r²SCAN+U (U = 1.7 eV on Mn)", "before_relaxation": {"source": "a calculated one from the Materials Project", "space_group": "C2/c", "cell": {"a": 9.73, "b": 13.386, "c": 7.673, "beta": 103.9}, "sites": [["Mn", "4e", 0, 0.1317, 0.25], ["P", "8f", 0.0864, 0.3378, 0.12], ["P", "8f", 0.1225, 0.0829, 0.669], ["O", "4e", 0, 0.39, 0.25], ["O", "4e", 0, 0.8691, 0.25], ["O", "8f", 0.0281, 0.3583, 0.9301], ["O", "8f", 0.1084, 0.0302, 0.1644], ["O", "8f", 0.1161, 0.2279, 0.1866], ["O", "8f", 0.1261, 0.132, 0.4918], ["O", "8f", 0.2409, 0.3895, 0.1858]]}}, "values": {"formation_energy_eV_per_atom": -2.207, "energy_above_hull_meV_per_atom": 46, "band_gap_eV": 1.31, "gap_is_direct": false, "least_direct_gap_eV": 1.33, "density_g_per_cm3": 2.92, "volume_Å3_per_atom": 12.4, "magnetic_order": "antiferromagnetic", "kind_of_order_is_decided_in_this_method": true, "net_moment_μB_per_formula_unit": 0.0, "dimensions_of_bonding": 3, "is_polar": false, "nearest_neighbours_Å": {"P–O": 1.44, "Mn–O": 1.84}, "neighbours": {"Mn": "6 O (2 at 1.84 and 4 at 1.91 Å) [MnO₆ octahedron]", "P1 and P2": "4 O at 1.44 to 1.62 Å", "O1, O2 and O7": "2 P at 1.56 to 1.62 Å (123 to 135° apart)", "O3": "1 P at 1.44 Å", "O4, O5 and O6": "1 P at 1.50 to 1.55 Å and 1 Mn at 1.84 to 1.91 Å (P–O–Mn 127 to 138°)"}, "lowest_mixture_of_other_formulas": [{"formula": "MnP3O9", "space_group": "Pccn", "share_of_atoms": 0.765, "formation_energy_eV_per_atom": -2.347, "structure_is_from": "the Materials Project"}, {"formula": "P2O5", "space_group": "Pnma", "share_of_atoms": 0.206, "formation_energy_eV_per_atom": -2.224, "structure_is_from": "the Materials Project"}, {"formula": "O2", "share_of_atoms": 0.029}], "energy_above_that_mixture_meV_per_atom": 46}, "notes_on_the_results": {"notes": ["DFT reaches this structure both by itself and after a learned potential has taken the relaxation's first steps. No distortion of lower symmetry was looked for, except any that an order of spins or orbitals brings, so the crystal may be unstable against one.", "The crystal's relaxation moved far from the starting structure.", "Through its 6 O, Mn shares corners with 6 P. Through its 4 O, P1 shares corners with 1 Mn and 2 P (P–O–P 123 to 135°). Through its 4 O, P2 shares corners with 2 Mn and 2 P (P–O–P 133 to 135°).", "Another structure of this formula, one from the Materials Project in space group Pbcn, lies 14 meV per atom below the crystal. That structure has a formation energy of −2.221 eV per atom and 13.3 Å³ per atom, and is listed with 68 atoms in its primitive cell. On its own mesh of k-points, that structure's gap is 2.0 eV in r²SCAN+U (a full calculation may find another magnetic order, and a gap that differs by about 1 eV).", "Occupations of the d shells' natural orbitals, out of 1 for each spin, with U = 1.7 eV on Mn: Mn, majority 0.99 × 3, 0.46, 0.44 and minority 0.31, 0.29, 0.14 × 2, 0.12.", "The band gap is indirect, from Γ to the zone-boundary point k = (0, 0, 0.5). The least direct gap lies at Γ. Here k is in the reciprocal axes of the conventional cell."]}, "run_times": {"relaxation_and_ground_state": ["The learned potential PET-OMat, first guess at the structure, which DFT may not use (34 atoms): 18 s on 4 vCPUs (AMD EPYC).", "r²SCAN+U single point, 21 runs (spin-polarised): from 7 s (34 atoms, 3×3×3 k-mesh) to 45 s (68 atoms, 32 k-points, light settings) on 16 vCPUs, summing to 5.3 min.", "r²SCAN+U single point (34 atoms, 20 k-points, light settings): 16 s on 4 vCPUs (Intel Xeon).", "r²SCAN+U relaxation, 5 runs (34 atoms, spin-polarised): from 13 s (3×3×3 k-mesh, 2 steps) to 54 s (3×3×3 k-mesh, 11 steps) on 16 vCPUs (Intel Xeon), summing to 3.0 min.", "r²SCAN+U single point with band energies, 2 runs (34 atoms, 96 k-points, spin-polarised): 44 s (bands at 10 k-points) and 2.0 min (bands at 79 k-points) on 16 vCPUs (Intel Xeon).", "Together these used 3.0 vCPU-hours."]}}